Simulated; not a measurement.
{"formula": "RbRh(SO4)2", "space_group": "C2/m", "property": "Bader charges", "method": {"name": "r²SCAN, with Bader's analysis of the density", "program": "our DFT code", "known_error": "In our tests on over 100 crystals, our DFT code's and VASP's mean charges of an element differed by 0.01 e in the median, and by about 0.3 e at most, in perchlorates, where our DFT code's match a calculation with all the electrons."}, "notes": ["Sites are numbered by element in the order of the structure's list, and are given only where an element's atoms differ by 0.05 e or more.", "A Bader charge is not an oxidation state: in a salt it's usually smaller, and in an alloy it also counts how the atoms share the space.", "Our own script averages the atoms' charges, and gives any maximum of the density on a bond between two like atoms of a non-metal or metalloid to those atoms.", "The remaining notes are on the crystal's structure and ground state.", "In our tests on compounds of Rh, Ir, Pd, Pt or Au with oxygen or a halogen, the gap in r²SCAN was typically 30 to 50% narrower than HSE06's, which may itself be too wide."], "values": {"mean_charges_e": {"Rb": 0.92, "Rh": 1.58, "S": 4.06, "O": -1.33}, "charges_of_unlike_sites_e": {"O1": -1.31, "O2": -1.4, "O3": -1.3}, "mean_basin_volumes_Å3": {"Rb": 26.3, "Rh": 11.7, "S": 3.6, "O": 14.8}}, "structure": {"cell": {"a": 8.006, "b": 5.197, "c": 8.217, "beta": 97.34}, "sites": [["Rb", "2a", 0, 0, 0], ["Rh", "2c", 0, 0, 0.5], ["S", "4i", 0.3811, 0, 0.6872], ["O", "4i", 0.2544, 0, 0.5396], ["O", "4i", 0.3166, 0, 0.8439], ["O", "8j", 0.0084, 0.2669, 0.3197]], "relaxed_in": "r²SCAN", "starting_structure": "a calculated one from the Open Quantum Materials Database"}, "ground_state": {"method": "r²SCAN", "program": "our DFT code", "energy_above_hull_meV_per_atom": 0, "magnetic_order": "none"}, "notes_on_the_results": {"notes": ["The basins leave out 4% of the cell, where the density is under 0.001 electrons per bohr³.", "The remaining notes are on the crystal's structure and ground state.", "The crystal's relaxation began in space group P-1 with 12 atoms in the primitive cell, and ended within 0.03 Å of the higher symmetry of space group C2/m."]}, "run_times": {"this_property": ["Our DFT code, r²SCAN single point with Bader charges (12 atoms, 224 k-points): 13 s on 16 vCPUs (Intel Xeon)."]}}